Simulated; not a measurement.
{"formula": "CuCl2", "space_group": "C2/m", "property": "effective masses", "method": {"name": "r²SCAN+rVV10 without spin–orbit coupling or phonons, as the bare bands' conductivity masses, averaged over each edge's carriers at 300 K", "program": "The DFT code and BoltzTraP2 26.3.1", "known_error": "We have no test on magnets or on bands as narrow as its electrons' and holes', whose masses depend strongly on the functional, and whose real carriers often hop as small polarons."}, "notes": ["A carrier's mass is the harmonic mean over directions.", "The distance to the next band is the least at one k-point, among the states within 0.1 eV of the edge.", "The masses are averaged over magnetic domains.", "The moments are held in their order, which a real crystal may have lost at 300 K. Another order, even of nearly the same energy, can halve or double a heavy mass.", "Values are capped at 50 mₑ. A heavier mass is only rough, and the interpolation's noise can make it far too light.", "The magnetic cell is 4 times as large as the crystal's primitive cell. That folds the bands, so the next band can be the same one, brought from another wavevector.", "The remaining notes are on the crystal's structure and ground state.", "Without a U, the gap in r²SCAN+rVV10 of a compound with moments on an open d shell can be several times too narrow.", "r²SCAN+rVV10 can choose the wrong magnetic order, or give one to a crystal that really has none."], "caution": "Some of these results are doubtful; see the notes after them.", "structure": {"cell": {"a": 6.756, "b": 3.289, "c": 6.544, "beta": 118.97}, "sites": [["Cu", "2a", 0, 0, 0], ["Cl", "4i", 0.2715, 0, 0.7626]], "relaxed_in": "r²SCAN+rVV10", "starting_structure": "a measured one from the Crystallography Open Database"}, "values": {"electron_mass_mₑ": 6.4, "electron_masses_by_direction_mₑ": {"at 29° from the normal to the bc plane": 3.0, "along b": 7.3, "at 29° from c": "over 50"}, "electron_density_of_states_mass_mₑ": 14, "effective_density_of_conduction_states_at_300_K_per_cm3": 1.3e+21, "distance_to_the_next_conduction_band_of_its_spin_eV": 0.06, "hole_mass_mₑ": 3.9, "hole_masses_by_direction_mₑ": {"at 30° from the normal to the bc plane": 2.5, "along b": 2.9, "at 30° from c": 30}, "hole_density_of_states_mass_mₑ": 7.6, "effective_density_of_valence_states_at_300_K_per_cm3": 5.2e+20, "distance_to_the_next_valence_band_of_its_spin_eV": 0.02}, "ground_state": {"method": "r²SCAN+rVV10", "program": "dft", "energy_above_hull_meV_per_atom": 0, "magnetic_order": "antiferromagnetic"}, "notes_on_the_results": {"notes": ["Electrons: 3.04 mₑ at 29° from the normal to the bc plane, 7.29 along b and 370 at 29° from c, with a harmonic mean of 6.39. Their density-of-states mass, with all bands and valleys, is 13.7 mₑ. At the edge's own wavevector, the next band of its spin lies 0.24 eV higher. Among the states within 0.1 eV of the edge, that vertical distance falls to about 0.06 eV.", "The gap of these bands, 1.14 eV, is well under HSE06's, 2.88, but HSE06 can overstate the gaps of such compounds, so either may be the nearer.", "The remaining notes are on the crystal's structure and ground state.", "Learned potentials relaxed some other structures of this formula and put them higher, and DFT didn't calculate them, so one may still be lower.", "A non-collinear magnetic order, of which none was calculated, is likely to be lower."]}, "run_times": {"this_property": ["r²SCAN+rVV10 single point with band energies, 6 runs (12 atoms, 216 k-points, spin-polarised): from 13 s (bands at 2 k-points) to 40 s (bands at 320 k-points) on 16 vCPUs (AMD EPYC), summing to 2.9 min.", "BoltzTraP2, band interpolation and Boltzmann transport (12 atoms, 16 bands, 645 irreducible k-points): 12 s on 4 vCPUs (AMD EPYC).", "Together these used 47 vCPU-minutes."]}}